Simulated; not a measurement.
{"formula": "Zn2As2O7", "space_group": "C2/c", "property": "refractive index and optical absorption", "method": {"name": "r²SCAN by independent particles, moved to HSE06's gap, without excitons, local fields, phonons or spin–orbit coupling", "program": "dft", "known_error": "In our tests on 54 crystals with direct gaps over 1.2 eV, it missed the refractive index measured below the gap by 3% on average, while Abbe numbers were about a quarter too high, and absorption near the edge was often only half the measured."}, "notes": ["The remaining notes are on the crystal's structure and ground state.", "The gap in r²SCAN is typically 20 to 30% too narrow, by our tests."], "structure": {"cell": {"a": 20.171, "b": 8.422, "c": 9.659, "beta": 100.04}, "sites": [["Zn", "8f", 0.0158, 0.1853, 0.0377], ["Zn", "8f", 0.164, 0.3152, 0.1651], ["Zn", "8f", 0.1845, 0.3136, 0.7078], ["As", "8f", 0.0684, 0.4832, 0.8679], ["As", "8f", 0.0984, 0.0017, 0.3135], ["As", "8f", 0.2408, 0.0186, 0.539], ["O", "4e", 0, 0.5942, 0.25], ["O", "8f", 0.0315, 0.0123, 0.8956], ["O", "8f", 0.0517, 0.3473, 0.4411], ["O", "8f", 0.0861, 0.3337, 0.984], ["O", "8f", 0.0925, 0.1597, 0.2056], ["O", "8f", 0.1159, 0.1611, 0.7331], ["O", "8f", 0.1306, 0.4986, 0.7728], ["O", "8f", 0.1603, 0.0617, 0.4535], ["O", "8f", 0.2071, 0.4916, 0.5785], ["O", "8f", 0.2372, 0.1544, 0.1243], ["O", "8f", 0.2443, 0.3263, 0.3517]], "relaxed_in": "r²SCAN", "starting_structure": "a measured one from the Crystallography Open Database"}, "values": {"refractive_index_at_long_wavelengths": 1.79, "electronic_permittivity": 3.2, "refractive_index_at_589_nm": 1.81, "refractive_index_at_589_nm_by_polarisation": {"at 45° from c": 1.79, "at 35° from a": 1.82, "along b": 1.83}, "birefringence_at_long_wavelengths": 0.045, "birefringence_at_589_nm": 0.046, "abbe_number": 44, "onset_of_direct_absorption_at_1_per_μm_eV": 4.89, "onset_above_band_gap_eV": 0.69, "onset_of_direct_absorption_at_10_per_μm_eV": 5.76, "direct_absorption_at_589_nm_per_μm": 0, "efficiency_of_an_ideal_solar_cell_0.5_μm_thick_by_direct_absorption_percent": 0.0}, "ground_state": {"method": "r²SCAN", "program": "dft", "energy_above_hull_meV_per_atom": 0, "magnetic_order": "none"}, "notes_on_the_results": {"notes": ["Every transition is moved up by 1.39 eV, which makes the least direct gap 4.32 eV, as in HSE06. The band gap in HSE06 is 4.20 eV, and without phonons nothing is absorbed between the two.", "The transition across r²SCAN's least direct gap, at Γ, is forbidden or nearly so: its Kane energy 2|p|²/m is under 0.01 eV. The first transition at that point whose mean Kane energy is 1 eV or more lies 0.62 eV higher.", "Direct absorption that is under 1 per μm, but can still matter in a thick piece, begins at the least direct gap of 4.32 eV.", "Some polarisation reaches 1 per μm at 4.80 eV, and at 4.98 eV all of them do, a spread of 0.19 eV. The first polarisation lies along b and the last perpendicular to the bc plane, 90° apart.", "Up to 11 eV, the mean ε₂, smoothed by 0.1 eV, has a peak of 2.5 at 7.7 eV.", "The onsets share the error of HSE06's gap. In our tests on crystals other than halides to which it gave 4 to 6 eV, HSE06 missed 14 measured band gaps by 0.4 eV on average, nearly always too narrow, and 28 edges of absorption by as much, either way."]}, "run_times": {"this_property": ["HSE06 single point with band energies (66 atoms, 9 k-points, bands at 5 k-points): 37 s on 32 vCPUs (AMD EPYC).", "r²SCAN single point with independent-particle optics (66 atoms, 30 k-points, 468 bands, k·p interpolation between the k-points): 1.8 min on 16 vCPUs (AMD EPYC).", "r²SCAN single point with independent-particle optics (66 atoms, 30 k-points, 1 k-point for the optics, 98 empty bands): 60 s on 16 vCPUs (AMD EPYC).", "Together these used 65 vCPU-minutes."]}}